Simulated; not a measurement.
{"formula": "Ca3YGa4", "space_group": "P4/mmm", "property": "electric field gradients and quadrupole couplings", "method": {"name": "r²SCAN", "program": "dft", "known_error": "In our tests on 74 crystals, 83 quadrupole couplings of various elements lay typically 10% from the measured ones, and within 25% four times in five, though small ones can be far off."}, "notes": ["The gradients are for atoms at rest. Vzz is the tensor's principal value of largest size. A coupling is the size of eQVzz/h, for the isotope's tabulated quadrupole moment Q (Stone, IAEA, INDC(NDS)-0833, 2021). A site's number counts its element's sites in the structure's order."], "caution": "Some of these results are doubtful; see the notes after them.", "structure": {"cell": {"a": 3.616, "c": 14.585}, "sites": [["Ca", "1a", 0, 0, 0], ["Ca", "2g", 0, 0, 0.2526], ["Y", "1b", 0, 0, 0.5], ["Ga", "2h", 0.5, 0.5, 0.1274], ["Ga", "2h", 0.5, 0.5, 0.3811]], "relaxed_in": "r²SCAN", "starting_structure": "a calculated one from the Alexandria database"}, "values": {"sites": {"Ca1": {"Vzz_1e21_V_per_m2": null}, "Ca2": {"Vzz_1e21_V_per_m2": -0.2, "asymmetry": 0.0, "isotope": "43Ca", "quadrupole_coupling_size_MHz": 0.193, "highest_NQR_line_MHz": 0.041}, "Y": {"Vzz_1e21_V_per_m2": 3.14, "asymmetry": 0.0}, "Ga1": {"Vzz_1e21_V_per_m2": -0.61, "asymmetry": 0.0, "Vzz_axis": "along c", "isotope": "69Ga", "quadrupole_coupling_size_MHz": 2.5, "highest_NQR_line_MHz": 1.25}, "Ga2": {"Vzz_1e21_V_per_m2": 0.71, "asymmetry": 0.0, "Vzz_axis": "along c", "isotope": "69Ga", "quadrupole_coupling_size_MHz": 2.93, "highest_NQR_line_MHz": 1.46}}}, "ground_state": {"method": "r²SCAN", "program": "dft", "energy_above_hull_meV_per_atom": 69, "magnetic_order": "none"}, "notes_on_the_results": {"notes": ["In 10²¹ V/m², Vzz comes out as −0.24 (asymmetry 0.00) at Ca1. That isn't given as a value, since it changes much with the k-points.", "At Ga1, a coarser mesh of k-points changes the gradient by 15%.", "At Ga2, a coarser mesh of k-points changes the gradient by 6%.", "By Löwdin's projections, Ga1's p orbital along the axis of Vzz holds 0.79 electrons, and the two across it 0.76 each on average; Ga2's p orbital along the axis of Vzz holds 0.76 electrons, and the two across it 0.78 each on average. These counts move charge from anions to cations, so they compare only between sites with like neighbours, and to about 0.03 electron. In our tests an imbalance of under 0.2 electron followed the gradient poorly.", "At Ca2 and Y, a coarser mesh of k-points may change the gradient by up to a quarter, or by 0.04 × 10²¹ V/m² where it is small."]}, "run_times": {"this_property": ["r²SCAN single point with electric field gradients (8 atoms, 2,048 k-points): 9 s on 16 vCPUs (AMD EPYC).", "r²SCAN single point with electric field gradients (8 atoms, 972 k-points): 23 s on 4 vCPUs (AMD EPYC).", "r²SCAN single point (8 atoms, 484 k-points): 19 s on 4 vCPUs (AMD EPYC).", "Together these used 5.2 vCPU-minutes."]}}